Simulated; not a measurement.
{"formula": "In2SbP", "space_group": "I-42d", "property": "relaxed structure and formation energy", "method": {"name": "r²SCAN+rVV10", "program": "dft", "known_error": "On compounds with a large volume per atom in our tests, it missed measured formation enthalpies by 0.06 eV per atom and volumes by 1.7% on average."}, "notes": ["A learned potential took the relaxation's first steps, and DFT finished it. No distortion of lower symmetry was looked for, except any that an order of spins or orbitals brings, so the crystal may be unstable against one.", "The values with spin–orbit coupling rest on a further run, with no atom moved. All the others leave it out.", "The hull is built from a list of measured and predicted phases of these elements, in the same method. Most of those were relaxed by a learned potential and then loosely by DFT, which in a few left the potential's cell as it was.", "Our list of phases has no other structure of this formula, so none was compared.", "With spin–orbit coupling a gap in r²SCAN+rVV10 is usually too narrow, so it needn't be nearer the real one than the gap without."], "caution": "Some of these results are doubtful; see the notes after them.", "structure": {"cell": {"a": 6.208, "c": 12.324}, "sites": [["In", "8d", 0.2836, 0.25, 0.125], ["Sb", "4a", 0, 0, 0], ["P", "4b", 0, 0, 0.5]], "relaxed_in": "r²SCAN+rVV10", "before_relaxation": {"source": "a calculated one from the Alexandria database", "space_group": "I-42d", "cell": {"a": 6.296, "c": 12.477}, "sites": [["In", "8d", 0.2838, 0.25, 0.125], ["Sb", "4a", 0, 0, 0], ["P", "4b", 0, 0, 0.5]]}}, "values": {"formation_energy_eV_per_atom": -0.254, "energy_above_hull_meV_per_atom": 22, "cohesive_energy_eV_per_atom": 3.16, "band_gap_eV": 0.48, "gap_is_direct": true, "least_direct_gap_eV": 0.48, "density_g_per_cm3": 5.35, "volume_Å3_per_atom": 29.69, "magnetic_order": "none", "formation_energy_with_spin_orbit_eV_per_atom": -0.256, "band_gap_with_spin_orbit_eV": 0.38, "least_direct_gap_with_spin_orbit_eV": 0.38, "dimensions_of_bonding": 3, "is_polar": false, "nearest_neighbours_Å": {"In–P": 2.57, "In–Sb": 2.81}, "neighbours": {"In": "2 P at 2.57 Å and 2 Sb at 2.81 Å", "Sb": "4 In at 2.81 Å [tetrahedron]", "P": "4 In at 2.57 Å [PIn₄ tetrahedron]"}, "lowest_mixture_of_other_formulas": [{"formula": "InP", "space_group": "F-43m", "share_of_atoms": 0.5, "formation_energy_eV_per_atom": -0.353, "structure_is_from": "the Materials Project"}, {"formula": "InSb", "space_group": "F-43m", "share_of_atoms": 0.5, "formation_energy_eV_per_atom": -0.201, "structure_is_from": "the Materials Project"}], "energy_above_that_mixture_meV_per_atom": 22}, "notes_on_the_results": {"notes": ["With a gap as narrow as this crystal's, r²SCAN+rVV10 can put the wrong valley lowest, as it does in Ge.", "The formation energy is relative to fcc In, rhombohedral Sb and black P (measured enthalpies start from red P or else from white P, which lies higher).", "No moments survive from a start with parallel spins.", "The band gap is direct, at Γ.", "In r²SCAN+rVV10, a gap as narrow as this crystal's is often half the real one, or less."]}, "run_times": {"relaxation_and_ground_state": ["The learned potential PET-MAD, first guess at the structure, which DFT may not use (8 atoms): 14 s on 4 vCPUs (AMD EPYC).", "r²SCAN+rVV10 single point, 3 runs (8 atoms): from 20 s (144 k-points) to 70 s (36 k-points, spin-polarised) on 4 vCPUs, summing to 2.0 min.", "r²SCAN+rVV10 relaxation (8 atoms, 75 k-points, 4 steps): 81 s on 4 vCPUs (AMD EPYC).", "r²SCAN+rVV10 single point with band energies, 2 runs (8 atoms, 5×5×5 k-mesh): 21 s (bands at 3 k-points) and 32 s (bands at 61 k-points) on 4 vCPUs (AMD EPYC).", "r²SCAN+rVV10+SOC single point with band energies, 2 runs (8 atoms, 75 k-points): 18 s (bands at 8 k-points) and 49 s (with a search for the band edges) on 16 vCPUs (AMD EPYC).", "Together these used 36 vCPU-minutes."]}}